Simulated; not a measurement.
{"formula": "CsKPH", "space_group": "P3m1", "property": "relaxed structure and formation energy", "method": {"name": "r²SCAN+rVV10", "program": "dft", "known_error": "On layered crystals in our tests, it missed measured formation enthalpies by 0.08 eV per atom and volumes by 1.9% on average. Its competing phases and elements may have used any of our builds. Put on one zero, their energies agreed within 0.13 meV per atom in nine of ten, but about one magnetic run in fifty ended in another state."}, "notes": ["DFT took every step of the relaxation. No distortion of lower symmetry was looked for, except any that an order of spins or orbitals brings, so the crystal may be unstable against one.", "The hull is built from a list of measured and predicted phases of these elements, in the same method. Most of those were relaxed by a learned potential and then loosely by DFT, which in a few left the potential's cell as it was.", "The formation energy leaves out zero-point energy, which matters with so much hydrogen.", "The formation energy is relative to bcc Cs, bcc K, black P (measured enthalpies usually start from red P or else from white P, which lies higher) and H₂ molecules.", "Our list of phases has no other structure of this formula, so none was compared.", "The gap in r²SCAN+rVV10 is typically 20 to 30% too narrow, by our tests."], "values": {"formation_energy_eV_per_atom": -0.416, "energy_above_hull_meV_per_atom": 40, "cohesive_energy_eV_per_atom": 2.31, "band_gap_eV": 1.57, "gap_is_direct": false, "least_direct_gap_eV": 1.93, "density_g_per_cm3": 2.85, "volume_Å3_per_atom": 29.68, "magnetic_order": "none", "dimensions_of_bonding": 2, "is_polar": true, "nearest_neighbours_Å": {"P–H": 1.44, "Cs–H": 3.2, "K–P": 3.26}, "neighbours": {"Cs": "3 H at 3.20 Å, 3 P at 3.69 Å and 3 K at 3.70 Å [3 more P at 4.14 Å]", "K": "3 P at 3.26 Å [KP₃, with angles of 115°]", "P": "1 H at 1.44 Å, 3 K at 3.26 Å and 3 Cs at 3.69 Å", "H": "1 P at 1.44 Å and 3 Cs at 3.20 Å"}, "lowest_mixture_of_other_formulas": [{"formula": "K2PH", "space_group": "Cmcm", "share_of_atoms": 0.5, "formation_energy_eV_per_atom": -0.463, "structure_is_by_analogy": true}, {"formula": "Cs5P4", "space_group": "C2/m", "share_of_atoms": 0.25, "formation_energy_eV_per_atom": -0.573, "structure_is_from": "Alexandria"}, {"formula": "CsH", "space_group": "Pm-3m", "share_of_atoms": 0.194, "formation_energy_eV_per_atom": -0.3, "structure_is_from": "the Materials Project"}, {"formula": "CsPH2", "space_group": "P2_1", "share_of_atoms": 0.056, "formation_energy_eV_per_atom": -0.4, "structure_is_from": "our own calculations"}], "energy_above_that_mixture_meV_per_atom": 40}, "structure": {"cell": {"a": 5.492, "c": 4.545}, "sites": [["Cs", "1a", 0, 0, 0], ["K", "1b", "1/3", "2/3", 0.4196], ["P", "1c", "2/3", "1/3", 0.586], ["H", "1c", "2/3", "1/3", 0.9037]], "relaxed_in": "r²SCAN+rVV10", "before_relaxation": {"source": "a calculated one from the Alexandria database", "space_group": "P3m1", "cell": {"a": 5.605, "c": 4.766}, "sites": [["Cs", "1a", 0, 0, 0], ["K", "1b", "1/3", "2/3", 0.4898], ["P", "1c", "2/3", "1/3", 0.5147], ["H", "1c", "2/3", "1/3", 0.82]]}}, "notes_on_the_results": {"notes": ["The strongest bonds, judged by their lengths, form layers, and the shortest contact between those is P–H at 3.10 Å. Between atoms other than H it is Cs–K at 3.70 Å.", "The CsH in the mixture lies 7 meV per atom below a measured form, which is in space group Fm-3m (COD 9008622).", "No moments survive from a start with parallel spins.", "The band gap is indirect, from H to Γ. The least direct gap lies at Γ."]}, "run_times": {"relaxation_and_ground_state": ["The learned potential PET-MAD, first guess at the structure, which DFT may not use (4 atoms): 15 s on 4 vCPUs (AMD EPYC).", "r²SCAN+rVV10 single point, 4 runs (4 atoms): from 10 s (80 k-points, spin-polarised) to 15 s (384 k-points) on 4 vCPUs (Intel Xeon), summing to 48 s.", "r²SCAN+rVV10 relaxation, 3 runs (4 atoms): from 15 s (5×5×5 k-mesh, 4 steps) to 20 s (48 k-points, 7 steps) on 4 vCPUs (Intel Xeon), summing to 51 s.", "r²SCAN+rVV10 single point with band energies, 2 runs (4 atoms, 5×5×5 k-mesh): 10 s (bands at 29 k-points) and 15 s (bands at 94 k-points) on 4 vCPUs (Intel Xeon).", "Together these used 9.3 vCPU-minutes."]}}